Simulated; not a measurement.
{"formula": "Zr5Ge3", "space_group": "P6_3/mcm", "property": "an error bar on a formation energy", "method": {"name": "BEEF-vdW's ensemble, starting from the crystal as relaxed in r²SCAN", "program": "VASP 6.6.1", "settings": {"compare": "elements"}, "run_in": "BEEF-vdW", "as_run": ["Energies in BEEF-vdW, by VASP. Each spread is one standard deviation over its ensemble of functionals, with the structures and densities held.", "The crystal was relaxed again in BEEF-vdW, without spin, as its ground state had no moments, and its volume grew by 0.8%."], "by_quantity": ["formation energy: BEEF-vdW, with its ensemble's spread"], "in_general": "The crystal, its elements and competing phases are relaxed in BEEF-vdW, which has an ensemble of variants (Wellendorff et al., 2012). All variants are GGAs with the same dispersion, so their spread misses shared errors. Of our 124 nonmagnetic compounds, 65% had a measured enthalpy within one spread. BEEF-vdW's formation enthalpies averaged 0.18 eV per atom too shallow for insulators, 0.12 for carbides, nitrides and borides, and about right for intermetallics. VASP gives the energies, their parts, forces and stresses, and ASE makes the ensemble's members from the parts. Our own scripts step the structures to their minima, take differences between phases, and work out the members' spread and shares."}, "notes": ["Energies in BEEF-vdW, by VASP. Each spread is one standard deviation over its ensemble of functionals, with the structures and densities held.", "It wasn't set against any competing phase."], "values": {"formation_energy_in_BEEF-vdW_in_eV_per_atom": -0.775, "spread_of_the_formation_energy_over_BEEF-vdW's_ensemble_in_eV_per_atom": 0.125}, "structure": {"cell": {"a": 8.081, "c": 5.617}, "sites": [["Zr", "4d", "1/3", "2/3", 0], ["Zr", "6g", 0.2544, 0, 0.25], ["Ge", "6g", 0.6125, 0, 0.25]], "relaxed_in": "r²SCAN", "starting_structure": "a calculated one from the Materials Project"}, "notes_on_the_results": {"notes": ["The crystal was relaxed again in BEEF-vdW, without spin, as its ground state had no moments, and its volume grew by 0.8%.", "Formation energy: −0.775 eV per atom, with a spread of 0.125, from hcp Zr (space group P6_3/mmc) and Ge (space group Fd-3m)."], "on_the_method": {"uncertainty_of_the_calculation": {"formation energy": "0.12 eV per atom"}}}, "run_times": {"this_calculation": ["VASP, BEEF-vdW single point, 2 runs (16 atoms): 64 s (36 k-points, light settings) and 4.2 min (175 k-points) on 32 vCPUs (AMD EPYC).", "The learned potential PET-OMat, finite-difference Hessian to precondition DFT's relaxation, 2 runs (16 atoms): 11 to 12 s each on 4 vCPUs (AMD EPYC).", "VASP, BEEF-vdW relaxation, 2 runs (16 atoms): 4.8 min (96 k-points, 4 steps) and 6.8 min (175 k-points, 3 steps) on 32 vCPUs.", "VASP, BEEF-vdW single point with its error ensemble (16 atoms, 175 k-points): 2.7 min on 32 vCPUs (AMD EPYC).", "VASP, BEEF-vdW single point with its error ensemble, 2 runs (2 atoms): 20 s (13×13×13 k-mesh) and 27 s (3,179 k-points) on 16 vCPUs (AMD EPYC).", "Together these used 11 vCPU-hours."]}}